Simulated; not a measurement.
{"material": "amorphous SiO₂/largely crystalline HfO₂ with an oxide layer of 50% Lu and 50% Y", "family": "dipole layers between amorphous silica and largely crystalline hafnia", "design": {"dopant": "Lu", "codopant": "Y", "share": 50}, "added_cations_1e14_per_cm2": {"Lu": 3.63, "Y": 3.63}, "method": "Learned potentials made this structure. NEP89 quenched the two films, and PET-MAD relaxed them, and then, with every mass set to 25 u, melted the middle of the stack at 5000 K, held it at 3200 K for 4.5 ps, cooled it to 1400 K in 9 ps and then to 100 K, and relaxed it. r²SCAN at 500 eV (PAW, Γ point, dipole correction) then relaxed it for up to 12 steps, towards 0.12 eV/Å. Atoms tagged 0 stayed where the potentials put them, and those tagged 2 moved as one body. The undoped stacks' and crystalline oxides' values were calculated beforehand in the DFT code, with the same PAW files. A threshold shift is the vacuum step of a blank, which is the same stack with a layer of HfO₂, less this stack's.", "check_against_measurements": "This method missed its check: for six elements, differences between mean shifts were 0.32 V off, where 0.25 was allowed and predicting no change gives 0.44. That supports a large change's direction, and not its size. The other quantities are unchecked. No measured shift was compared for Lu. Measured with Y alone, in other stacks: −0.14 V for 0.1 nm of its oxide, and −0.22 V for 0.7 nm (Zheng et al., IEEE Transactions on Electron Devices, 2022).", "limits": "There is no silicon channel, gate metal or fixed charge, and the layer was put at the interface by hand. The potentials have no explicit long-range electrostatics. PET-MAD's energies favour large dipoles more than r²SCAN's do, so it probably exaggerates differences between layers. The slab's free faces can set its gap. The melt's height is fixed by an assumed volume for each oxide, which the added thickness mostly repeats.", "note": "This is one small glass. Its step scatters from glass to glass by 0.6 to 1.2 V, depending on the layer, so only the mean of many is a prediction. A state's shares are as the DFT code divides it among the atoms, and another division would give other shares.", "zero_of_the_shifts": "The blank only adds HfO₂ to HfO₂, which should shift nothing, yet its vacuum step lies 0.26 ± 0.05 V from that of the stack with no layer, for an unknown cause. So the zero of these shifts is unsure by about that much, and those from the blank were mostly more negative than the measured ones.", "threshold_shift_of_all_cells_V": {"mean": -0.373, "standard_error": 0.077, "cells": 128, "mean_from_the_stack_with_no_layer": -0.108}, "r2SCAN": {"vacuum_step_hafnia_less_silica_eV": -2.173, "slab_gap_eV": 3.971, "highest_filled_state_shares": {"O": 0.91, "Si": 0.03, "Hf": 0.0, "Y": 0.0, "Lu": 0.05}, "lowest_empty_state_shares": {"O": 0.39, "Si": 0.0, "Hf": 0.6, "Y": 0.0, "Lu": 0.0}, "threshold_shift_V": 0.758, "largest_force_left_eV_per_angstrom": 0.109, "dopants": {"Lu": {"effective_coordination_number": 5.1, "oxygen_bond_angstrom": 2.174, "share_of_its_oxygens_on_Si": 0.37, "share_of_its_oxygens_on_Hf": 0.68}, "Y": {"effective_coordination_number": 5.46, "oxygen_bond_angstrom": 2.276, "share_of_its_oxygens_on_Si": 0.22, "share_of_its_oxygens_on_Hf": 0.89}}, "Si_O_Si_bridges": 42, "oxygens_on_one_Si": 12, "O_O_bonds": 0}, "structure_from_the_learned_potentials": {"cell_angstrom": [10.5, 10.5, 29.0], "elements": "O O O O O Si Si O Si Si Si O Si Si O O O Si O Si Si O O Si Si Si O O O O O Si O O O O O O O O Si O O O Si O O O O O O O O Si O O O Si Si O Si Si Si O Si O Si O O O O O Hf O O O Hf O Hf O O O O O O O Hf O O O Hf Hf O O O O Hf O O O O O O Hf Hf O Hf O Hf O O Hf O O Hf Hf O O Hf O Hf O Hf O Hf O Hf O O Hf O Hf O O Hf O O O O O O O Hf Hf O Y O O Lu Lu Y Y O Lu O O Y O O O O O O Lu", "tags": "10101100000011110010110100110001001100111010000101011100101101001011011021122222121211221221222121211111111222211122211221121112221212122121121111111111111111111111", "positions_angstrom": [[9.242, 7.358, 10.409], [6.463, 9.793, 5.244], [0.213, 3.713, 14.251], [7.145, 3.904, 5.625], [5.267, 3.101, 13.678], [9.295, 0.807, 8.989], [5.062, 9.721, 6.082], [4.737, 3.018, 6.168], [2.286, 0.317, 6.162], [1.471, 7.931, 7.43], [6.609, 5.971, 8.517], [3.157, 4.156, 7.898], [0.16, 2.375, 15.096], [8.462, 5.968, 10.742], [1.412, 8.157, 9.03], [2.353, 5.66, 10.123], [5.326, 6.929, 8.142], [5.747, 4.28, 6.36], [1.067, 5.724, 16.466], [3.699, 2.698, 7.358], [6.807, 9.083, 11.506], [4.778, 3.276, 11.079], [3.79, 0.089, 5.526], [4.564, 4.043, 12.513], [8.681, 3.822, 6.193], [6.807, 9.943, 8.511], [9.813, 9.993, 9.791], [3.409, 9.02, 11.953], [4.597, 8.189, 5.972], [6.177, 4.528, 7.91], [0.676, 4.201, 8.537], [3.921, 2.266, 10.123], [8.748, 3.639, 7.812], [8.982, 10.395, 5.305], [9.098, 2.117, 15.588], [6.974, 5.966, 10.07], [1.889, 9.407, 6.873], [8.011, 6.479, 7.796], [9.745, 2.18, 9.725], [7.648, 0.774, 8.944], [2.167, 4.363, 9.207], [4.516, 2.015, 8.576], [3.094, 4.409, 12.996], [9.978, 0.842, 7.521], [9.97, 1.032, 5.905], [5.452, 10.163, 7.621], [8.366, 7.775, 5.482], [2.449, 2.949, 10.011], [2.732, 6.909, 7.178], [0.441, 8.687, 11.886], [0.962, 0.732, 5.297], [3.793, 0.859, 10.9], [4.134, 0.648, 13.602], [9.634, 8.86, 10.933], [9.45, 2.54, 5.546], [2.49, 1.681, 7.035], [6.419, 7.76, 12.359], [7.912, 9.303, 5.823], [4.235, 10.379, 12.12], [6.613, 9.037, 9.866], [9.066, 6.73, 6.537], [6.698, 6.268, 12.958], [4.341, 6.862, 6.833], [4.889, 5.607, 5.928], [5.022, 1.722, 14.491], [9.337, 5.275, 5.855], [9.757, 3.674, 9.076], [5.866, 10.253, 12.046], [0.046, 7.358, 6.867], [0.895, 0.972, 14.608], [9.282, 4.696, 10.234], [7.828, 9.237, 7.457], [9.485, 9.365, 22.216], [1.289, 0.528, 17.98], [3.64, 6.044, 15.936], [0.098, 0.615, 21.937], [6.817, 7.615, 23.307], [5.665, 2.365, 23.746], [4.226, 2.363, 22.227], [2.857, 9.356, 23.689], [9.147, 9.454, 20.121], [0.413, 5.865, 23.752], [0.89, 4.494, 18.868], [5.666, 5.868, 23.746], [6.616, 2.47, 19.622], [6.694, 9.34, 19.543], [6.818, 4.116, 23.312], [2.856, 5.86, 23.7], [4.047, 9.364, 20.05], [0.099, 4.113, 21.94], [9.483, 2.365, 22.219], [10.17, 5.824, 17.868], [2.82, 0.613, 21.741], [5.346, 4.113, 21.93], [2.857, 2.356, 23.705], [9.169, 5.889, 19.977], [9.484, 5.865, 22.215], [6.229, 3.89, 17.241], [0.414, 2.362, 23.756], [8.953, 3.988, 17.946], [9.142, 2.309, 20.092], [3.878, 0.519, 17.939], [6.884, 6.145, 14.569], [2.264, 7.362, 16.346], [2.351, 0.854, 16.277], [1.505, 2.229, 19.886], [2.593, 3.959, 19.672], [5.347, 7.611, 21.921], [4.228, 5.861, 22.226], [2.823, 7.601, 21.741], [8.104, 2.369, 23.684], [7.69, 7.451, 19.565], [9.019, 7.689, 18.021], [3.719, 3.829, 18.046], [1.566, 7.61, 23.326], [1.564, 4.11, 23.332], [8.073, 4.115, 21.727], [9.037, 0.556, 17.94], [7.842, 0.407, 16.142], [8.073, 0.619, 21.727], [6.814, 0.616, 23.31], [6.432, 9.402, 16.201], [2.631, 0.564, 19.649], [8.105, 9.366, 23.677], [5.134, 2.349, 18.166], [4.037, 2.255, 20.031], [7.817, 0.648, 19.601], [2.821, 4.103, 21.748], [0.415, 9.363, 23.753], [4.23, 9.361, 22.218], [5.487, 5.364, 12.449], [1.566, 0.611, 23.328], [1.131, 2.577, 16.436], [0.101, 7.616, 21.932], [7.818, 4.11, 19.632], [5.666, 9.365, 23.74], [8.105, 5.869, 23.679], [1.477, 9.402, 19.982], [8.076, 7.613, 21.725], [8.931, 5.809, 16.229], [3.557, 5.901, 19.872], [5.344, 0.615, 21.925], [2.724, 7.828, 19.641], [5.415, 9.342, 17.981], [2.055, 9.418, 15.836], [7.78, 7.631, 15.99], [1.197, 7.478, 18.252], [1.45, 7.258, 14.418], [1.839, 5.081, 14.491], [2.168, 7.656, 10.813], [7.83, 4.094, 15.751], [4.886, 5.731, 17.771], [4.089, 1.903, 15.831], [10.438, 9.337, 18.491], [6.542, 1.412, 14.998], [6.382, 7.446, 17.822], [0.545, 9.233, 14.107], [9.088, 9.425, 15.381], [8.377, 9.378, 11.856], [3.769, 7.986, 17.842], [8.153, 5.817, 12.33], [6.585, 5.686, 19.608], [6.505, 0.766, 17.829], [0.011, 2.438, 18.383]]}, "structure_after_r2SCAN": {"cell_angstrom": [10.5, 10.5, 29.0], "elements": "O O O O O Si Si O Si Si Si O Si Si O O O Si O Si Si O O Si Si Si O O O O O Si O O O O O O O O Si O O O Si O O O O O O O O Si O O O Si Si O Si Si Si O Si O Si O O O O O Hf O O O Hf O Hf O O O O O O O Hf O O O Hf Hf O O O O Hf O O O O O O Hf Hf O Hf O Hf O O Hf O O Hf Hf O O Hf O Hf O Hf O Hf O Hf O O Hf O Hf O O Hf O O O O O O O Hf Hf O Y O O Lu Lu Y Y O Lu O O Y O O O O O O Lu", "tags": "10101100000011110010110100110001001100111010000101011100101101001011011021122222121211221221222121211111111222211122211221121112221212122121121111111111111111111111", "positions_angstrom": [[9.19, 7.281, 10.37], [6.463, 9.793, 5.244], [0.002, 3.431, 13.719], [7.145, 3.904, 5.625], [5.364, 3.172, 13.584], [9.261, 0.81, 8.962], [5.062, 9.721, 6.082], [4.737, 3.018, 6.168], [2.286, 0.317, 6.162], [1.471, 7.931, 7.43], [6.609, 5.971, 8.517], [3.157, 4.156, 7.898], [0.108, 2.134, 14.63], [8.425, 5.898, 10.725], [1.402, 8.13, 9.027], [2.368, 5.593, 10.144], [5.326, 6.929, 8.142], [5.747, 4.28, 6.36], [1.029, 5.481, 15.983], [3.699, 2.698, 7.358], [6.794, 9.041, 11.476], [4.842, 3.108, 11.029], [3.79, 0.089, 5.526], [4.544, 3.96, 12.379], [8.681, 3.822, 6.193], [6.807, 9.943, 8.511], [9.732, 9.94, 9.687], [3.418, 8.961, 11.968], [4.597, 8.189, 5.972], [6.177, 4.528, 7.91], [0.676, 4.201, 8.537], [3.899, 2.185, 10.085], [8.748, 3.639, 7.812], [8.982, 10.395, 5.305], [9.109, 1.853, 15.256], [6.943, 5.929, 10.067], [1.889, 9.407, 6.873], [8.011, 6.479, 7.796], [9.75, 2.154, 9.72], [7.616, 0.792, 8.941], [2.168, 4.32, 9.201], [4.516, 2.015, 8.576], [3.031, 4.072, 12.814], [9.978, 0.842, 7.521], [9.97, 1.032, 5.905], [5.452, 10.163, 7.621], [8.366, 7.775, 5.482], [2.446, 2.906, 10.002], [2.732, 6.909, 7.178], [0.434, 8.654, 11.676], [0.962, 0.732, 5.297], [3.744, 0.738, 10.776], [4.076, 0.711, 13.443], [9.588, 8.798, 10.798], [9.45, 2.54, 5.546], [2.49, 1.681, 7.035], [6.386, 7.728, 12.343], [7.912, 9.303, 5.823], [4.216, 10.333, 12.028], [6.61, 9.006, 9.844], [9.066, 6.73, 6.537], [6.528, 6.173, 12.815], [4.341, 6.862, 6.833], [4.889, 5.607, 5.928], [5.065, 1.734, 14.282], [9.337, 5.275, 5.855], [9.761, 3.648, 9.069], [5.854, 10.224, 12.001], [0.046, 7.358, 6.867], [0.854, 0.748, 14.141], [9.272, 4.639, 10.253], [7.828, 9.237, 7.457], [9.309, 9.111, 21.705], [1.184, 0.299, 17.398], [3.611, 5.848, 15.458], [-0.078, 0.362, 21.426], [6.64, 7.361, 22.796], [5.489, 2.111, 23.236], [4.05, 2.109, 21.716], [2.681, 9.103, 23.178], [9.01, 9.174, 19.617], [0.237, 5.612, 23.241], [0.776, 4.259, 18.362], [5.49, 5.615, 23.236], [6.488, 2.213, 19.21], [6.56, 9.106, 19.076], [6.641, 3.862, 22.801], [2.68, 5.606, 23.189], [3.903, 9.118, 19.559], [-0.078, 3.86, 21.429], [9.306, 2.112, 21.708], [10.084, 5.588, 17.351], [2.644, 0.36, 21.23], [5.169, 3.859, 21.42], [2.68, 2.102, 23.194], [9.039, 5.632, 19.475], [9.308, 5.612, 21.704], [6.224, 3.679, 16.94], [0.237, 2.109, 23.245], [8.857, 3.767, 17.421], [9.017, 2.084, 19.577], [3.772, 0.245, 17.459], [6.607, 5.894, 14.404], [2.241, 7.13, 15.835], [2.364, 0.658, 15.789], [1.375, 1.981, 19.339], [2.464, 3.728, 19.164], [5.171, 7.358, 21.41], [4.052, 5.608, 21.715], [2.647, 7.347, 21.23], [7.928, 2.115, 23.173], [7.585, 7.219, 19.085], [8.927, 7.424, 17.536], [3.648, 3.637, 17.592], [1.389, 7.357, 22.815], [1.387, 3.856, 22.821], [7.897, 3.861, 21.216], [8.935, 0.327, 17.511], [7.799, 0.182, 15.76], [7.897, 0.366, 21.216], [6.638, 0.362, 22.799], [6.371, 9.209, 15.731], [2.487, 0.318, 19.134], [7.928, 9.112, 23.166], [5.017, 2.129, 17.724], [3.889, 1.996, 19.534], [7.676, 0.424, 19.136], [2.644, 3.849, 21.237], [0.238, 9.109, 23.243], [4.054, 9.108, 21.707], [5.283, 5.385, 12.192], [1.389, 0.357, 22.817], [1.159, 2.419, 15.891], [-0.075, 7.362, 21.421], [7.659, 3.872, 19.084], [5.489, 9.111, 23.229], [7.929, 5.615, 23.168], [1.34, 9.166, 19.455], [7.899, 7.359, 21.214], [8.902, 5.576, 15.681], [3.42, 5.663, 19.402], [5.167, 0.361, 21.414], [2.599, 7.58, 19.13], [5.318, 9.108, 17.506], [2.107, 9.215, 15.354], [7.71, 7.41, 15.579], [1.102, 7.245, 17.726], [1.382, 7.044, 13.917], [1.556, 4.85, 14.009], [2.188, 7.596, 10.8], [7.732, 3.84, 15.31], [4.822, 5.508, 17.276], [4.164, 1.836, 15.634], [10.318, 9.096, 17.966], [6.588, 1.36, 14.676], [6.301, 7.237, 17.348], [0.455, 9.066, 13.817], [9.084, 9.2, 15.096], [8.378, 9.305, 11.809], [3.689, 7.741, 17.371], [8.042, 5.735, 12.3], [6.464, 5.48, 19.151], [6.399, 0.537, 17.388], [-0.115, 2.201, 17.837]]}, "run_times": ["melt and quench of 2 cells with the learned potential PET-MAD, 64 runs (164 atoms): 2,047 to 5,212 s each on 4 vCPUs (AMD EPYC, Intel Xeon).", "r²SCAN relaxation, 128 runs (164 atoms): 135 to 1,045 s each on 16 vCPUs (AMD EPYC, Intel Xeon).", "HSE06 single point, 4 runs (164 atoms): 810 to 1,024 s each on 16 vCPUs (Intel Xeon)."]}